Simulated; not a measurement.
{"formula": "Cs2Ni2US4", "space_group": "C2/m", "property": "magnetic ground state among collinear orders", "method": {"name": "r²SCAN", "program": "dft", "known_error": "On compounds of Ce, Yb and the actinides in our tests, it told rightly whether a magnet has a net moment or is an antiferromagnet in 29 of 41, and gave moments to 30 of 43 that have no magnetic order. Its competing phases and elements may have used any of our builds. Put on one zero, their energies agreed within 0.13 meV per atom in nine of ten, but about one magnetic run in fifty ended in another state."}, "notes": ["The moments are spins alone, and a site's is that within a sphere whose radius is about 0.4 of its atom's shortest bond.", "A label such as S1 counts that element's sites, in the structure's order.", "The values with spin–orbit coupling rest on a further run, with no atom moved and the spins started along c. All the others leave it out. A small change in an actinide's spin doesn't show that the coupling matters little.", "The polarisation is averaged over about 0.1 eV, and is negative since it favours the spin of the negative moments.", "A partly filled 5f shell has several states in r²SCAN, and a calculation can end in one that is up to 0.1 eV per atom above the lowest, with another gap and another ranking of the magnetic orders. In our tests, r²SCAN's volumes for metals with moments on uranium ran from 4% too small to 7% too large.", "The moments on uranium are the spins alone, without the orbital moment, which opposes the spin and is usually as large or larger. The real moments on uranium, and their order, may be quite different, and in many such metals they vanish.", "r²SCAN can give a metal moments that are too large, or that the real one lacks, and can choose the wrong order."], "caution": "Some of these results are doubtful; see the notes after them.", "values": {"magnetic_order": "ferrimagnetic", "kind_of_order_is_decided_in_this_method": false, "net_moment_μB_per_formula_unit": 0.0, "site_moments_μB": {"Ni": 0.86, "U": -1.93, "S1": 0.13, "S2": 0.07}, "spin_polarisation_at_fermi_level_percent": -100, "whole_band_gap_of_the_insulating_spin_eV": 1.44, "with_spin_orbit": {"sizes_of_spin_moments_μB": {"Ni": 0.84, "U": 1.75}, "net_spin_moment_μB_per_formula_unit": 0.11}, "without_it_on_the_same_k_points": {"sizes_of_spin_moments_μB": {"Ni": 0.86, "U": 1.93}, "net_spin_moment_μB_per_formula_unit": 0.0}, "list_of_orders": [{"order": "spins opposed in none of the Ni–Ni pairs at 2.72 Å, all of the Ni–U pairs at 3.33 Å, all at 4.54 Å and none at 7.87 Å", "energy_meV_per_magnetic_atom": -0.2}, {"order": "the ground state's order (spins opposed in none of the Ni–Ni pairs at 2.72 Å, all of the Ni–U pairs at 3.33 Å, all at 4.54 Å and all at 7.87 Å)", "energy_meV_per_magnetic_atom": 0}, {"order": "spins opposed in none of the Ni–Ni pairs at 2.72 Å, half of the Ni–U pairs at 3.33 Å, half at 4.54 Å and half at 7.87 Å", "energy_meV_per_magnetic_atom": 28}, {"order": "spins opposed in all of the Ni–Ni pairs at 2.72 Å, all of the Ni–U pairs at 3.33 Å, none at 4.54 Å and all at 7.87 Å (0.5 μB on Ni)", "energy_meV_per_magnetic_atom": 52}]}, "structure": {"cell": {"a": 14.422, "b": 3.956, "c": 8.129, "beta": 108.41}, "sites": [["Cs", "4i", 0.1405, 0, 0.5598], ["Ni", "4i", 0.3167, 0, 0.0129], ["U", "2a", 0, 0, 0], ["S", "4i", 0.1957, 0, 0.1393], ["S", "4i", 0.4725, 0, 0.2118]], "relaxed_in": "r²SCAN", "starting_structure": "a calculated one from the Alexandria database"}, "ground_state": {"method": "r²SCAN", "program": "dft", "energy_above_hull_meV_per_atom": 34}, "notes_on_the_results": {"notes": ["Another order lies about as low in the rougher runs, and the net moment is small, so the kind of order isn't decided.", "By their coarse meshes of k-points, the list's energies can be several meV off.", "Spins are parallel out to 2.72 Å, and opposed in all of the Ni–U pairs at 3.33 Å and in none of the Ni–Ni pairs at 3.96 Å.", "This is the lowest state found from 13 collinear starts. The list's distances and energies, per Ni or U atom, are from rougher runs with fewer k-points, on the structure relaxed from parallel spins. With the two compared states relaxed and with the full k-points, none of them lies lower. Some spins of a parallel start turned over by themselves, so there is no relaxed parallel state to compare with. The list leaves out further states, from +53 up.", "It is a half-metal, with its gap in the spin of the positive moments. DFT can miss strong correlation in the 5f bands of uranium, so the real states at the Fermi level may be quite different."]}}